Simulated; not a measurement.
{"formula": "Rb2CuICl3", "space_group": "Aea2", "property": "magnetic ground state among collinear orders", "method": {"name": "r²SCAN+rVV10", "program": "dft", "known_error": "On insulators without a U in our tests, it told rightly whether a magnet has a net moment or is an antiferromagnet in 124 of 135, missed measured ordered moments by 0.4 μB on average, and gave an order to 9 of 22 that really have none. Its competing phases and elements may have used any of our builds. Put on one zero, their energies agreed within 0.13 meV per atom in nine of ten, but about one magnetic run in fifty ended in another state."}, "notes": ["The moments are spins alone, and a site's is that within a sphere whose radius is about 0.4 of its atom's shortest bond.", "A label such as Cl1 counts that element's sites, in the structure's order.", "The values with spin–orbit coupling rest on a further run, with no atom moved and the spins started along c. All the others leave it out.", "r²SCAN binds monovalent Cu in halides too weakly against divalent Cu and the metal, by 0.3 to 0.5 eV for each Cu atom in our tests against measurement. So it makes the real CuCl, CuBr and CuI unstable, and halides with less Cu too stable.", "Without a U, the gap in r²SCAN+rVV10 of a compound with moments on an open d shell can be several times too narrow."], "caution": "Some of these results are doubtful; see the notes after them.", "structure": {"cell": {"a": 7.209, "b": 7.209, "c": 16.455}, "sites": [["Rb", "4a", 0, 0, 0], ["Rb", "4a", 0, 0, 0.262], ["Cu", "4a", 0, 0, 0.6198], ["I", "4a", 0, 0, 0.7871], ["Cl", "4a", 0, 0, 0.4776], ["Cl", "8b", 0.2218, 0.2218, 0.6252]], "relaxed_in": "r²SCAN+rVV10", "starting_structure": "a calculated one, made by putting other elements into a structure from the Materials Project or the Crystallography Open Database and relaxing it with the learned potential PET-OMat"}, "values": {"magnetic_order": "antiferromagnetic", "kind_of_order_is_decided_in_this_method": false, "net_moment_μB_per_formula_unit": 0.0, "site_moments_μB": {"Cu": [0.53, -0.53], "I": [0.11, -0.11], "Cl1": [0.08, -0.08], "Cl2": [0.07, -0.07]}, "with_spin_orbit": {"sizes_of_spin_moments_μB": {"Cu": 0.53}}, "without_it_on_the_same_k_points": {"sizes_of_spin_moments_μB": {"Cu": 0.53}}, "list_of_orders": [{"order": "the ground state's order (spins opposed in none of the Cu–Cu pairs at 5.10 Å and all at 8.98 Å)", "energy_meV_per_magnetic_atom": -0.6}, {"order": "parallel spins", "energy_meV_per_magnetic_atom": 0}, {"order": "spins opposed in 1/4 of the Cu–Cu pairs at 5.10 Å and 3/4 at 8.98 Å", "energy_meV_per_magnetic_atom": 3.1}, {"order": "spins opposed in half of the Cu–Cu pairs at 5.10 Å and all at 8.98 Å", "energy_meV_per_magnetic_atom": 6.6}, {"order": "spins opposed in all of the Cu–Cu pairs at 5.10 Å and all at 8.98 Å", "energy_meV_per_magnetic_atom": 18.5}]}, "ground_state": {"method": "r²SCAN+rVV10", "program": "dft", "energy_above_hull_meV_per_atom": 13}, "notes_on_the_results": {"notes": ["By their coarse meshes of k-points, the list's energies can be several meV off.", "The magnetic order is undecided, since the lowest states are too close to rank with confidence. One of them has a net moment of 1.0 μB per formula unit, and the values are for another. Spins are parallel out to 7.21 Å, and opposed in all of the Cu–Cu pairs at 8.98 Å and in none at 10.20 Å. The spins form alternating (001) layers, 8.2 Å apart. The pairs that Cl bridges at over 140° are Cu–Cl–Cu at 5.10 Å (176°), all parallel.", "This is the lowest state found from ten collinear starts. The list's distances and energies, per Cu, are from rougher runs with fewer k-points, on the structure relaxed from parallel spins. With the full k-points, and relaxed only where that promised a gain, this state lies 0.7 meV per Cu below parallel spins. Relaxing this order promised next to no gain, so its structure is the one to which the parallel start relaxed. The gap depends on the order: in r²SCAN+rVV10 and on the same k-points, another state, with a net moment of 1.0 μB per formula unit, has a gap that is 0.08 eV narrower. The list leaves out further states, from +6.7 up."]}}